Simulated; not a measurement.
{"property": "XPS core-level shifts at a defect", "host": "β-Ga₂O₃", "formula": "Ga2O3", "space_group": "C2/m", "defect": "a vacancy of O", "symbol": "v_O(0)", "charge": 0, "series": ["Core-level shifts of the host's atoms around native defects in β-Ga₂O₃"], "method": "Every value is calculated by DFT, and not measured, in the plane-wave PAW program VASP 6.6.1. The cell has 170 sites, on a lattice from r²SCAN in our DFT code, with one mean-value k-point, a cutoff of 410 eV, a finer grid for the density than usual and the PAW files Ga_d_GW and O. The start is the lowest state of this charge in an earlier search of many sites, shapes and spins, in r²SCAN and HSE06. Its relaxation is in the meta-GGA r²SCAN, as a closed shell. That state's bonds, charges and core levels are used to choose at most three atoms, within 5.5 Å of the defect. On that structure, r²SCAN, the screened hybrid HSE06 and the GGA PBEsol give each one's binding energy as the difference of two total energies (ΔSCF), without and with a whole core hole. Its electron leaves the cell, the valence electrons relax, and the atoms and the other core electrons are held. The hole has no spin, and there is no spin–orbit coupling. Such an energy holds a constant of the PAW file, so only its shift is given, from a reference in the same supercell. Our own code aligns each cell with the perfect one by its far atoms' core levels, and takes out the potential of a charged defect's images, as Kumagai and Oba's point charges (Phys. Rev. B 89, 195205) in the crystal's calculated static permittivity. Bader charges are from critic2, with the smooth valence density summed in the whole density's basins, so they can differ from all-electron ones. The warm-ups start from neutral atoms' density, which in a charged cell draws a harmless warning from VASP's mixer (BRMIX).", "definitions": "A positive shift is to a higher binding energy. It's that between two peaks of one sample, with one Fermi level, in the limit of few defects. A defect that moves the Fermi level also moves all the peaks together, which isn't counted. A charged defect's own potential is counted, with no screening by free carriers or by a nearby defect of the other sign. The initial-state part is from the Kohn–Sham core level in the ground state, and the screening part is the rest, which is negative where the electrons screen the hole better than at the reference. The final state is the one that an SCF with a closed shell reached, and there are no satellites, widths or intensities. Few atoms lie beside a dilute defect, so a shift doesn't show that its peak could be seen. A small v is a vacancy.", "lab_check": "This method missed its lab check, whose mark was a mean miss of 25%. On 36 shifts of a host's atom with one or two known bonds changed, r²SCAN's mean miss was 0.63 eV, or 56% of the measured shifts' mean size (59% in HSE06 and 52% in PBEsol). Of the 34 that were measured at 0.3 eV or more, it gave 33 the right sign and 1 almost no shift, but it gave the smaller shift of Si–H in silicon the wrong sign. All are lines of O, C, Si, Ge or As, so no metal's line was checked, and none was measured at a lone defect in a bulk crystal. They are of the same bond at a surface, at an interface or in a film, where its strain, screening and charge differ. Our shift was too large in 13 of the 14 where our defect was charged (mostly O–H), and too small in 15 of the 22 where it was neutral. On 6 shifts between two forms of a guest, mostly in heavily doped or implanted samples, r²SCAN's mean miss was 2.55 eV (89%), with every sign right. Most of that miss is from two shifts in SiO₂ between forms of opposite charge, which it made about 2.5 times too large.", "known_error": "In our tests in r²SCAN, a cell about twice as large moved 35 shifts at 16 charged defects by a mean 0.02 eV (1.5% of their mean size) and at most 0.08, and 12 shifts at 6 neutral ones by a mean 0.04 eV (6%) and at most 0.15, at a deep defect in silicon. A cutoff of 600 eV with harder PAW files for the light elements moved 20 shifts by a mean 0.01 eV (0.7%). Like atoms' core levels in the perfect cells differ by up to 0.04 eV, and mostly by under 0.01, so a shift of under 0.1 eV means little. Searching 61 defects again, with three times the random moves, found a lower state at 7 of their 183 stable charges (4%).", "notes": ["Any electrons in the empty site are counted in its neighbours' Bader charges, and can be shared out unevenly among like atoms, so only their sum is reliable."], "lines": [{"line": "Ga 2p", "atom": "Ga1", "which": "the Ga whose bonds the defect changes most, or one of several such, which is on or near a site of its own, 1.6 Å from the nearest part of the defect", "neighbours_in_r²SCAN": "3 O at 1.88 to 1.93 Å and 1 Ga at 2.51 Å", "Bader_charge_in_r²SCAN_e": 1.32, "against": "the line of Ga on the same kind of site in the perfect crystal", "shift_eV": {"r²SCAN": -0.41, "HSE06": -0.42, "PBEsol": -0.38}, "shift_from_the_mean_line_of_all_its_sites_eV": {"r²SCAN": -0.36, "HSE06": -0.38, "PBEsol": -0.31}, "agreement_between_methods": "The three methods agree on the sign. They span 0.04 eV, or 10% of their mean size.", "parts_in_r²SCAN_eV": {"initial_state": 0.07, "screening": -0.48}, "alignment_and_images_included_in_r²SCAN_eV": -0.04, "reference_sites_in_r²SCAN": [{"is_this_atom's": true, "share": 0.5, "neighbours": "4 O at 1.84 to 1.87 Å", "Bader_charge_e": 1.91, "shift_from_the_mean_eV": 0.04}, {"share": 0.5, "neighbours": "6 O at 1.94 to 2.08 Å", "Bader_charge_e": 2.0, "shift_from_the_mean_eV": -0.04}]}, {"line": "O 1s", "atom": "O6", "which": "of the O at and around the defect, the one with the largest initial-state shift, which is on or near a site of its own, 2.8 Å from the nearest part of the defect", "neighbours_in_r²SCAN": "3 Ga at 1.84 to 1.96 Å", "Bader_charge_in_r²SCAN_e": -1.29, "against": "the line of O on the same kind of site in the perfect crystal", "shift_eV": {"r²SCAN": 0.17, "HSE06": 0.18, "PBEsol": 0.16}, "shift_from_the_mean_line_of_all_its_sites_eV": {"r²SCAN": -0.05, "HSE06": -0.05, "PBEsol": -0.06}, "agreement_between_methods": "The three methods agree on the sign. They span 0.02 eV, or 12% of their mean size.", "parts_in_r²SCAN_eV": {"initial_state": 0.27, "screening": -0.1}, "alignment_and_images_included_in_r²SCAN_eV": -0.04, "reference_sites_in_r²SCAN": [{"share": 0.33, "neighbours": "4 Ga at 1.87 to 2.08 Å", "Bader_charge_e": -1.31, "shift_from_the_mean_eV": 0.1}, {"share": 0.33, "neighbours": "3 Ga at 1.84 to 1.94 Å", "Bader_charge_e": -1.3, "shift_from_the_mean_eV": 0.12}, {"is_this_atom's": true, "share": 0.33, "neighbours": "3 Ga at 1.84 to 1.94 Å", "Bader_charge_e": -1.3, "shift_from_the_mean_eV": -0.22}]}, {"line": "Ga 2p", "atom": "Ga3", "which": "of the Ga at and around the defect, the one with the largest initial-state shift, which is on or near a site of its own, 2.1 Å from the nearest part of the defect", "neighbours_in_r²SCAN": "5 O at 1.90 to 2.03 Å", "Bader_charge_in_r²SCAN_e": 1.89, "against": "the line of Ga on the same kind of site in the perfect crystal", "shift_eV": {"r²SCAN": 0.29, "HSE06": 0.33, "PBEsol": 0.29}, "shift_from_the_mean_line_of_all_its_sites_eV": {"r²SCAN": 0.25, "HSE06": 0.29, "PBEsol": 0.22}, "agreement_between_methods": "The three methods agree on the sign. They span 0.04 eV, or 13% of their mean size.", "parts_in_r²SCAN_eV": {"initial_state": 0.53, "screening": -0.24}, "alignment_and_images_included_in_r²SCAN_eV": -0.04, "reference_sites_in_r²SCAN": [{"share": 0.5, "neighbours": "4 O at 1.84 to 1.87 Å", "Bader_charge_e": 1.91, "shift_from_the_mean_eV": 0.04}, {"is_this_atom's": true, "share": 0.5, "neighbours": "6 O at 1.94 to 2.08 Å", "Bader_charge_e": 2.0, "shift_from_the_mean_eV": -0.04}]}], "structure_in_r²SCAN": {"shape": "A 3-fold site of O is empty. Of the host's other atoms, these have drawn together: Ga–Ga from 3.04 to 2.51 Å. The empty site of O is of kind 2 of 3, which has 3 Ga at 1.84 to 1.94 Å in the perfect crystal.", "largest_force_eV_per_Å": 0.02, "triplet_above_the_closed_shell_at_this_structure_and_k_point_eV": 3.17, "nearest_and_most_shifted_atoms": {"columns": "atom, x, y and z (Å from the defect's middle), Bader charge (e), and initial-state shift (eV; Ga 2p and O 1s) from its own site in the perfect crystal, or for one of the defect's own atoms from its reference", "rows": ["Ga1 -0.922 1.253 -0.271 +1.32 +0.07", "Ga2 -0.923 -1.254 -0.274 +1.32 +0.07", "Ga3 2.064 0.000 0.368 +1.89 +0.53", "O4 -0.570 -0.004 2.655 -1.31 +0.12", "O5 2.220 1.476 -0.823 -1.29 +0.27", "O6 2.222 -1.478 -0.823 -1.29 +0.27", "O7 1.752 -1.474 1.724 -1.30 +0.22", "O8 1.752 1.473 1.725 -1.30 +0.22", "O9 -0.015 -2.900 0.002 -1.29 -0.09", "O10 -0.017 2.900 0.006 -1.29 -0.09", "O11 -1.455 1.507 -2.057 -1.30 -0.26", "O12 -1.456 -1.507 -2.059 -1.30 -0.25", "O13 -2.328 -1.514 1.019 -1.31 -0.26", "O14 -2.332 1.513 1.019 -1.31 -0.26", "O15 0.786 -0.003 -2.882 -1.30 +0.02", "Ga16 0.403 1.513 3.033 +1.91 +0.07"]}, "primitive_cell_Å": ["0.0000 3.0398 0.0000", "-1.3888 0.0000 5.6410", "6.1283 -1.5199 0.0022"], "supercell_matrix": [[-2, -2, -1], [-4, 1, 0], [1, -1, -2]], "nearest_image_Å": 12.6}, "run_times": ["r²SCAN relaxation in VASP, with core levels and a triplet's single point (169 atoms): 1,839 s on 16 vCPUs (AMD EPYC).", "r²SCAN relaxation of the perfect cell in VASP, with core levels (170 atoms): 1,010 s on 16 vCPUs (AMD EPYC).", "r²SCAN single point in VASP, and its Bader charges in critic2, 2 runs (169 to 170 atoms): 614 to 635 s each on 16 vCPUs (AMD EPYC).", "r²SCAN single points without a core hole and with each, in VASP, from a semilocal warm-up, 3 runs (169 to 170 atoms): 1,488 to 2,734 s each on 16 vCPUs (AMD EPYC).", "HSE06 single point without a core hole, in VASP, from a semilocal warm-up, 2 runs (169 to 170 atoms): 2,408 to 3,968 s each on 16 vCPUs (AMD EPYC).", "HSE06 single point with a core hole, in VASP, from a semilocal warm-up, 8 runs (169 to 170 atoms): 2,048 to 3,402 s each on 16 vCPUs (AMD EPYC, Intel Xeon).", "PBEsol single points without a core hole and with each, in VASP, from a semilocal warm-up, 3 runs (169 to 170 atoms): 679 to 1,372 s each on 16 vCPUs (AMD EPYC, Intel Xeon).", "PBEsol single point without a core hole, in VASP, from a semilocal warm-up (170 atoms): 371 s on 16 vCPUs (AMD EPYC)."]}